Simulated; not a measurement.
{"formula": "BeS0.108Se0.892", "space_group": "F-43m", "property": "random alloy", "of": {"alloy": "BeS1-xSex", "x": 0.892}, "method": {"name": "r²SCAN on a special quasirandom cell of 130 atoms, at 0 K and without the entropy of mixing; the gap is HSE06's without spin–orbit coupling, self-consistent on one k-point, plus what a dense mesh adds in the end members, and with degenerate band edges averaged", "program": "The DFT code, and icet 4.0 for the arrangement", "known_error": "In our tests on 14 alloys of tetrahedral semiconductors, the gap (with spin–orbit coupling, where that was calculated) was on average 0.2 eV narrower than the measured one (mostly at low temperature); outside the nitrides the bowing was on average 0.1 eV off, and usually too small; and six alloys' interaction parameters lay on average 0.03 eV from those fitted to phase diagrams, usually above."}, "notes": ["The distances are means over each shared site's 4 nearest atoms.", "The formation energy is relative to hcp Be, trigonal Se and orthorhombic S₈.", "Our list of phases has no other structure of this formula, so none was compared."], "values": {"band_gap_eV": 3.51, "band_gap_with_spin_orbit_eV": 3.38, "gap_type": "indirect", "valence_top_at": "Γ", "conduction_bottom_at": "X", "bowing_at_this_x_eV": 0.43, "end_members_gaps_in_this_structure_eV": {"BeS": 4.09, "BeSe": 3.49}, "mixing_energy_meV_per_atom": 4.9, "interaction_parameter_eV_per_shared_site": 0.102, "formation_energy_eV_per_atom": -0.964, "density_g_per_cm3": 4.08, "volume_Å3_per_atom": 16.88, "volume_above_vegards_law_percent": 0.0, "mean_nearest_neighbour_distances_Å": {"Be–S": 2.14, "Be–Se": 2.23}}, "structure": {"cell": {"a": 5.13}, "sites": [["Be", "4a", 0, 0, 0], [{"S": 0.108, "Se": 0.892}, "4c", 0.25, 0.25, 0.25]], "relaxed_in": "r²SCAN", "starting_structure": "one between the relaxed BeS and BeSe, both begun in the structure of BeS, which is a measured one from the Crystallography Open Database"}, "ground_state": {"method": "r²SCAN", "program": "dft", "energy_above_hull_meV_per_atom": 5}, "notes_on_the_results": {"notes": ["The gap with spin–orbit coupling is HSE06's, less the 0.13 eV that the coupling takes from r²SCAN's gap in this cell.", "The structure is the supercell's average, in BeS's symmetry, and the atoms lie up to 0.11 Å from its sites. A learned potential took the relaxation's first steps, and DFT finished it."]}, "run_times": {"this_property": ["r²SCAN single point, 6 runs (2 atoms): from 3 s (10×10×10 k-mesh) to 8 s (520 k-points) on 4 vCPUs, summing to 31 s.", "r²SCAN relaxation, 2 runs (2 atoms, 7×7×7 k-mesh): 3 s (2 steps) and 5 s (4 steps) on 4 vCPUs.", "r²SCAN relaxation (130 atoms, 2×2×2 k-mesh, 3 steps): 2.2 min on 16 vCPUs (Intel Xeon).", "r²SCAN single point with band energies, 9 runs (2 atoms): from 3 s (7×7×7 k-mesh, bands at 13 k-points) to 6 s (7×7×7 k-mesh, bands at 11 k-points) on 4 vCPUs, summing to 36 s.", "r²SCAN single point with band energies (130 atoms, 1 k-point, bands at 4 k-points): 31 s on 16 vCPUs (AMD EPYC).", "The learned potential PET-MAD, first guess at the structure, which DFT may not use (2 atoms): 12 s on 4 vCPUs (AMD EPYC).", "The learned potential PET-MAD, relaxations of the shaken end members, with the choice of their supercell (130 atoms): 83 s on 4 vCPUs (AMD EPYC).", "HSE06 single point with band energies, 4 runs (2 atoms, bands at 2 k-points): from 5 s (6×6×6 k-mesh) to 9 s (65 k-points) on 16 vCPUs, summing to 25 s.", "icet and the learned potential PET-MAD, search for a special quasirandom structure, and its relaxation to start DFT from (130 atoms): 65 s on 4 vCPUs (AMD EPYC).", "r²SCAN+SOC single point with band energies, 2 runs (2 atoms, 65 k-points, bands at 2 k-points): 4 to 5 s each on 4 vCPUs (AMD EPYC).", "r²SCAN+SOC single point with band energies (130 atoms, 1 k-point, bands at 2 k-points): 1.9 min on 16 vCPUs (AMD EPYC).", "HSE06 single point with unfolded bands (130 atoms, 1 k-point, bands at 2 k-points): 13 min on 32 vCPUs (AMD EPYC).", "Together these used 8.3 vCPU-hours.", "Its runs, timed or not, include those on its pure end members."]}}